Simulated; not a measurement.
{"formula": "La2NiAu", "space_group": "Pmn2_1", "property": "orbital make-up of the electronic states", "method": {"name": "r²SCAN, with Löwdin's projections of the states", "program": "our DFT code", "known_error": "In our tests on 61 crystals, our DFT code and VASP agreed within 0.05 eV on a centre and 1 point on a share nine times in ten, but another choice of orbitals often changes a share by 10 to 60% of itself, and typically moves a centre by 0.1 eV, or by 0.3 for an early metal's d and 0.7 for a metal's p."}, "notes": ["Our DFT code projects the states on free atoms' orbitals, made orthogonal by Löwdin's method, and our own script averages over energy, so counts and shares are approximate.", "A shell's centre is the mean energy of the middle 80% of its filled states, over all its element's atoms, and its marks are the means around their 10% and 90% points. Its count includes its share of the bonds, so a formally empty shell has one too.", "Energies are from the Fermi level, and states are counted down to −12 eV, or −17 for La 5d. A shell may have gaps between its marks, so its centre is a mean and needn't be a level. Weight in a distant band can pull a mark far out, and the centre too.", "Densities of states are of both spins, and are converged to about 5%, except beside narrow peaks and in dips. Those at the Fermi level are averaged over about 0.1 eV, so beside a steep edge they take in its tail.", "The rest of the states lies in shells that aren't named, such as most elements' outer s, or in no orbital, as between the atoms. Most metals' empty p shells aren't projected on, so their neighbours' counts and shares take in part of that weight.", "The d shell of La is wide enough to take in part of the neighbours' states, so its weight in the filled states and at the Fermi level can be too high.", "The f shell of La is empty in the free atom, so its count is mixed in from other states, and its weight in the filled states and at the Fermi level depends much on the projection.", "These states are calculated without spin–orbit coupling, which would split Au 5d."], "caution": "The crystal's structure or ground state is in some doubt; see the notes after the results.", "values": {"filled_shells": {"La 5d": {"electrons_per_atom": 2.3, "centre_eV": -1.96, "lower_mark_eV": -5.2, "upper_mark_eV": -0.2}, "La 4f": {"electrons_per_atom": 0.2, "centre_eV": -1.78, "lower_mark_eV": -5.2, "upper_mark_eV": -0.2}, "Ni 3d": {"electrons_per_atom": 8.9, "centre_eV": -1.63, "lower_mark_eV": -1.9, "upper_mark_eV": -1.3}, "Au 5d": {"electrons_per_atom": 9.5, "centre_eV": -5.25, "lower_mark_eV": -5.5, "upper_mark_eV": -4.8}}, "states_at_the_fermi_level_per_eV_per_atom": 0.89, "mean_states_per_eV_per_atom_in_ranges_from_the_fermi_level": {"−1.5 to 0 eV": 0.81, "−0.3 to 0 eV": 0.82, "0 to 0.3 eV": 0.91, "0 to 1.5 eV": 1.18}, "shares_at_the_fermi_level_percent": {"La 5d": 65, "Ni 3d": 9, "La 4f": 6, "Au 5d": 2, "the rest": 19}, "states_at_the_fermi_level_per_eV_per_atom_of_its_element": {"La 5d": 1.15, "La 4f": 0.11, "Ni 3d": 0.3, "Au 5d": 0.057}}, "structure": {"cell": {"a": 4.519, "b": 7.517, "c": 5.977}, "sites": [["La", "2a", 0, 0.055, 0], ["La", "2a", 0, 0.5777, 0.2134], ["Ni", "2a", 0, 0.2082, 0.5101], ["Au", "2a", 0, 0.7074, 0.7199]], "relaxed_in": "r²SCAN", "starting_structure": "a calculated one from the Open Quantum Materials Database"}, "ground_state": {"method": "r²SCAN", "program": "our DFT code", "energy_above_hull_meV_per_atom": 37, "magnetic_order": "none"}, "notes_on_the_results": {"notes": ["Within 1.5 eV of the Fermi level the density of states, per eV and atom and averaged over about 0.1 eV, is highest (4.12) at the lower end of that range. Within 1.5 eV of the Fermi level it is lowest (0.21) at −1.15 eV.", "The remaining notes are on the crystal's structure and ground state.", "The crystal lies 37 meV per atom above another structure of this formula, one built by analogy with a form of La₂NiSb, in space group Pnma."]}, "run_times": {"this_property": ["Our DFT code, r²SCAN single point with density of states (8 atoms, 240 k-points, 1,485-point k-mesh for the density of states): 29 s on 16 vCPUs (AMD EPYC)."]}}